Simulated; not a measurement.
{"material": "amorphous Si₆₉Ti₁₃B₁₁Al₇ oxide", "family": "silicate glasses and oxynitrides", "design": {"base": "Si", "second": "Al", "second_percent": 7, "third": "Ti", "third_percent": 13, "fourth": "B", "fourth_percent": 11, "nitrogen": 0}, "nominal_atomic_percent": {"Al": 2.41, "B": 3.78, "O": 65.64, "Si": 23.71, "Ti": 4.47}, "method": "One cell of this glass, which learned potentials quenched from the melt and DFT then relaxed. One cell's values scatter about the glass's. Springs kept the hot anions from pairing. So fast a quench leaves more disorder than a real glass has, and the composition may really crystallise or unmix. VASP then calculated the cells in r²SCAN+rVV10 at one k-point, without spin. A cell counts as relaxed if no force is over 0.15 eV/Å. A learned potential proposes how the ions follow a strain or a field, and directions in which it slides are pinned. That can leave one cell's modulus a fifth too high. The moduli are Voigt's averages, an upper bound. Neighbours are counted within 1.32 times the cation's usual distance to its three nearest anions, and their means are over the cations. The mean bond length averages each kind of bond's median. The formation energy is from the elements' crystals and molecules, whose runs had their own cutoff and k-meshes, with no correction. The electrons' responses are plain r²SCAN's. The spectrum is of independent electrons on a finer mesh, with the empty bands raised by HSE06's shift. Tauc's line is fitted where α is 30,000 to 100,000 per cm, and no gap is given where it ends well below the cells' lowest transitions. The index is at 633 nm, from ε∞ in a finite field, with that spectrum's dispersion.", "check_against_measurements": {"summary": "Against measurements on dense films and bulk glasses of oxides and oxynitrides, this method's mean error, and its root-mean-square error in a change, were: density 1% low and 5% (45 cases); Young's modulus 18% low and 21% (29 cases); index 1% high and 3% (34 cases); dielectric constant κ 3% low and 37% (76 cases); Tauc gap 13% low and 23% (31 cases, and 1 with no value). Over amorphous materials of all sorts, they were 1% high and 2% for 50 bond lengths, and 1% high and 13% for 53 coordination numbers. No formation energy or thermal conductivity was compared.", "properties": {"density": {"bar": "met", "least_change_taken_as_resolved": "12%"}, "Young's modulus": {"bar": "missed, with an error in a change of 21% (23% among films), against a bar of 11% and 64% for predicting no change", "least_change_taken_as_resolved": "26%"}, "refractive index": {"bar": "missed, with an error in a change of 4.1% among films, against a bar of 3.5% and 19% for predicting no change", "least_change_taken_as_resolved": "7%"}, "dielectric constant κ": {"bar": "missed, with an error in a change of 37% (45% among films), against a bar of 15% and 90% for predicting no change", "least_change_taken_as_resolved": "57%"}, "Tauc gap": {"bar": "missed, with an error in a change of 23%, against a bar of 9% and 39% for predicting no change", "least_change_taken_as_resolved": "26%"}, "mean bond length": {"bar": "missed, with an error in a change of 2.7% among films, against a bar of 2% and 22% for predicting no change", "least_change_taken_as_resolved": "4%"}, "mean coordination number": {"bar": "missed, with an error in a change of 13% (15% among films), against a bar of 10% and 69% for predicting no change", "least_change_taken_as_resolved": "17%"}}}, "atoms_in_the_cell": {"Al": 2, "B": 4, "O": 67, "Si": 24, "Ti": 5}, "density_g_per_cm3": 2.502, "youngs_modulus_gpa": 59.879, "mean_coordination": 3.971, "mean_bond_length_angstrom": 1.643, "formation_energy_ev_per_atom": -2.96, "static_dielectric_constant": 5.161, "refractive_index": 1.602, "tauc_gap_ev": 4.775, "bulk_modulus_gpa": 38.963, "shear_modulus_gpa": 24.07, "electronic_dielectric_constant": 2.514, "hse06_gap_between_levels_at_gamma_ev": 3.8, "failures": [], "structure_from_the_learned_potential": {"cubic_cell_side_angstrom": 11.162, "positions_angstrom": {"Al": [[1.346, 6.591, 7.922], [1.317, 4.583, 10.326]], "B": [[5.309, 6.278, 3.063], [1.01, 7.318, 3.459], [5.446, 2.728, 10.817], [10.574, 5.641, 6.087]], "O": [[8.598, 1.988, 4.703], [8.326, 6.843, 3.137], [2.454, 5.51, 6.886], [6.004, 0.025, 2.904], [10.845, 7.253, 3.287], [8.881, 2.197, 10.148], [7.896, 1.776, 7.224], [6.349, 10.739, 8.569], [0.147, 2.056, 1.374], [3.383, 7.377, 0.387], [0.009, 4.448, 5.734], [5.284, 8.96, 4.199], [3.943, 6.373, 3.184], [11.025, 6.448, 7.068], [9.088, 4.097, 8.236], [5.442, 8.953, 6.939], [1.617, 6.728, 4.557], [4.492, 6.257, 9.233], [6.613, 2.373, 0.297], [7.325, 9.104, 2.42], [5.262, 4.065, 10.529], [4.292, 7.023, 5.676], [9.982, 0.45, 3.033], [9.891, 11.049, 5.585], [2.207, 8.249, 7.998], [0.391, 10.685, 9.539], [3.681, 10.572, 7.902], [10.846, 1.572, 7.991], [10.881, 4.118, 2.986], [9.43, 8.531, 4.999], [6.065, 5.575, 3.934], [3.524, 1.502, 4.707], [1.726, 6.328, 9.662], [3.558, 9.804, 1.741], [1.3, 11.051, 2.28], [3.739, 1.218, 2.235], [2.366, 2.842, 6.604], [4.529, 1.807, 10.417], [1.797, 7.937, 2.555], [7.922, 4.55, 10.62], [10.297, 10.841, 0.637], [8.771, 6.508, 9.249], [9.505, 5.98, 5.288], [7.495, 10.189, 4.86], [2.0, 3.815, 4.244], [4.239, 4.131, 5.178], [6.589, 4.983, 8.432], [4.027, 3.925, 8.24], [2.461, 0.549, 0.112], [6.893, 3.716, 5.613], [6.039, 1.319, 5.254], [9.976, 8.652, 10.342], [8.941, 10.88, 9.436], [0.003, 4.505, 0.32], [5.873, 7.024, 2.053], [1.276, 10.751, 7.167], [8.077, 7.351, 0.546], [8.431, 9.602, 7.229], [8.993, 3.243, 1.407], [7.496, 8.711, 9.544], [2.417, 3.322, 10.867], [3.088, 9.314, 5.719], [0.062, 2.059, 4.676], [1.219, 4.13, 8.62], [2.148, 1.468, 8.979], [5.658, 3.102, 3.248], [4.551, 8.892, 9.524]], "Si": [[2.494, 9.707, 7.192], [4.568, 8.625, 5.626], [5.116, 4.78, 9.095], [0.902, 0.592, 8.415], [5.049, 9.815, 8.294], [8.089, 5.05, 9.093], [7.333, 2.121, 5.729], [7.804, 10.025, 8.652], [6.549, 9.886, 3.605], [8.827, 9.837, 5.691], [3.037, 2.909, 5.155], [0.349, 3.625, 4.388], [11.04, 0.516, 1.809], [10.208, 10.273, 10.305], [2.497, 4.021, 7.683], [8.608, 7.769, 10.238], [8.071, 3.075, 0.093], [9.503, 7.146, 4.194], [5.803, 4.09, 4.505], [9.923, 1.096, 4.508], [2.878, 1.855, 10.402], [7.451, 7.561, 1.999], [10.612, 3.525, 1.47], [2.789, 0.095, 1.626]], "Ti": [[3.107, 5.876, 5.051], [5.03, 1.403, 3.566], [3.374, 7.506, 9.757], [3.5, 8.033, 2.008], [9.225, 2.281, 8.382]]}}, "structure_relaxed_by_dft": {"cubic_cell_side_angstrom": 11.139, "positions_angstrom": {"Al": [[1.339, 6.603, 7.895], [1.314, 4.59, 10.312]], "B": [[5.29, 6.27, 3.071], [0.988, 7.267, 3.438], [5.427, 2.758, 10.795], [10.516, 5.615, 6.112]], "O": [[8.603, 1.98, 4.728], [8.288, 6.784, 3.134], [2.429, 5.499, 6.876], [5.991, 0.007, 2.885], [10.797, 7.183, 3.31], [8.874, 2.212, 10.128], [7.871, 1.751, 7.233], [6.329, 10.75, 8.567], [0.127, 2.065, 1.382], [3.419, 7.269, 0.373], [11.131, 4.431, 5.747], [5.332, 8.905, 4.216], [3.922, 6.376, 3.195], [10.982, 6.442, 7.072], [9.082, 4.098, 8.176], [5.443, 8.933, 6.955], [1.631, 6.747, 4.556], [4.49, 6.276, 9.14], [6.596, 2.412, 0.305], [7.335, 9.06, 2.418], [5.241, 4.096, 10.493], [4.288, 6.992, 5.7], [9.955, 0.443, 3.037], [9.908, 11.0, 5.587], [2.207, 8.244, 7.949], [0.4, 10.656, 9.485], [3.678, 10.572, 7.869], [10.834, 1.584, 7.946], [10.858, 4.126, 3.003], [9.39, 8.476, 5.011], [6.038, 5.58, 3.96], [3.518, 1.499, 4.687], [1.731, 6.327, 9.632], [3.53, 9.751, 1.746], [1.297, 11.036, 2.29], [3.741, 1.21, 2.221], [2.348, 2.828, 6.595], [4.52, 1.824, 10.396], [1.749, 7.835, 2.473], [7.916, 4.559, 10.565], [10.299, 10.818, 0.628], [8.738, 6.516, 9.187], [9.43, 5.93, 5.317], [7.513, 10.194, 4.837], [2.0, 3.838, 4.26], [4.233, 4.124, 5.184], [6.576, 4.961, 8.378], [4.009, 3.917, 8.211], [2.46, 0.536, 0.107], [6.887, 3.708, 5.623], [6.028, 1.317, 5.24], [9.961, 8.632, 10.308], [8.931, 10.879, 9.421], [0.007, 4.522, 0.334], [5.858, 6.986, 2.038], [1.284, 10.75, 7.111], [8.064, 7.311, 0.532], [8.407, 9.59, 7.225], [8.965, 3.282, 1.413], [7.471, 8.718, 9.54], [2.409, 3.324, 10.849], [3.117, 9.305, 5.681], [0.087, 2.048, 4.67], [1.195, 4.113, 8.618], [2.151, 1.469, 8.952], [5.652, 3.105, 3.247], [4.521, 8.904, 9.528]], "Si": [[2.501, 9.703, 7.147], [4.589, 8.59, 5.63], [5.101, 4.785, 9.045], [0.909, 0.601, 8.37], [5.037, 9.816, 8.294], [8.078, 5.048, 9.033], [7.323, 2.112, 5.737], [7.782, 10.032, 8.644], [6.561, 9.855, 3.594], [8.821, 9.804, 5.688], [3.033, 2.9, 5.154], [0.348, 3.623, 4.401], [11.012, 0.521, 1.813], [10.199, 10.254, 10.271], [2.471, 4.007, 7.677], [8.586, 7.756, 10.204], [8.059, 3.095, 0.091], [9.451, 7.087, 4.209], [5.799, 4.087, 4.514], [9.923, 1.08, 4.519], [2.872, 1.855, 10.383], [7.438, 7.518, 1.987], [10.586, 3.544, 1.484], [2.784, 0.08, 1.624]], "Ti": [[3.091, 5.863, 5.056], [5.032, 1.396, 3.552], [3.369, 7.496, 9.725], [3.458, 7.973, 1.973], [9.215, 2.285, 8.36]]}}, "run_times": ["melt and quench on the learned potential PET-MAD-S 1.6 (with VASP's single points, to correct its pressure), 6 runs (99 to 102 atoms): 5,229 to 5,817 s each on 4 vCPUs (AMD EPYC, Intel Xeon).", "r²SCAN+rVV10 relaxation in VASP, 6 runs (99 to 102 atoms): 313 to 953 s each on 16 vCPUs (AMD EPYC, Intel Xeon).", "r²SCAN response to a field in VASP, 4 runs (99 to 102 atoms): 875 to 2,867 s each on 16 vCPUs (AMD EPYC, Intel Xeon).", "r²SCAN response to a field in VASP (again, by damped steps, as the Born charges had missed their sum rule), 4 runs (99 to 102 atoms): 1,701 to 2,914 s each on 16 vCPUs (AMD EPYC).", "r²SCAN+rVV10 force constants in VASP, 4 runs (99 to 102 atoms): 495 to 855 s each on 16 vCPUs (AMD EPYC, Intel Xeon).", "r²SCAN+rVV10 elastic constants in VASP, 6 runs (99 to 102 atoms): 718 to 1,594 s each on 16 vCPUs (AMD EPYC, Intel Xeon).", "HSE06 levels in VASP, 4 runs (99 to 102 atoms): 131 to 177 s each on 16 vCPUs (AMD EPYC, Intel Xeon).", "r²SCAN optical spectrum in VASP, 4 runs (99 to 102 atoms): 493 to 611 s each on 16 vCPUs (AMD EPYC, Intel Xeon)."]}